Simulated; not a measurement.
{"formula": "Cu0.333Ag2.667AsS4", "space_group": "Pmn2_1", "property": "random alloy", "of": {"alloy": "(Cu1-xAgx)3AsS4", "x": 0.889}, "method": {"name": "r²SCAN on a special quasirandom cell of 96 atoms, at 0 K and without the entropy of mixing; the gap is HSE06's without spin–orbit coupling, self-consistent on one k-point, plus what a dense mesh adds in the end members, and with degenerate band edges averaged", "program": "The DFT code, and icet 4.0 for the arrangement", "known_error": "In our tests on 80 compounds of Cu or Ag, HSE06 missed the measured gap by 0.35 eV on average, and was usually too narrow."}, "notes": ["In our tests two codes' mixing energies differed by up to 1.3 meV per atom, which here would be 0.04 eV in the interaction parameter.", "The cell holds only 4 Cu atoms, so it is a rough stand-in for a random alloy, above all for the bowing.", "The distances are means over each shared site's 4 nearest atoms.", "Cu is spread evenly over 2 kinds of site, though real atoms may prefer one."], "values": {"band_gap_eV": 1.48, "band_gap_with_spin_orbit_eV": null, "gap_type": "direct", "valence_top_at": "Γ", "conduction_bottom_at": "Γ", "bowing_at_this_x_eV": 0.23, "end_members_gaps_in_this_structure_eV": {"Cu3AsS4": 0.94, "Ag3AsS4": 1.57}, "mixing_energy_meV_per_atom": 4.6, "interaction_parameter_eV_per_shared_site": 0.124, "formation_energy_eV_per_atom": -0.161, "density_g_per_cm3": 4.83, "volume_Å3_per_atom": 21.99, "volume_above_vegards_law_percent": -0.2, "mean_nearest_neighbour_distances_Å": {"Cu–S": 2.31, "Ag–S": 2.55}}, "structure": {"cell": {"a": 7.796, "b": 6.883, "c": 6.559}, "sites": [[{"Cu": 0.111, "Ag": 0.889}, "2a", 0, 0.15, 0], [{"Cu": 0.111, "Ag": 0.889}, "4b", 0.2375, 0.3135, 0.5308], ["As", "2a", 0, 0.817, 0.5136], ["S", "2a", 0, 0.1128, 0.3877], ["S", "2a", 0, 0.8131, 0.8477], ["S", "4b", 0.2307, 0.6612, 0.4057]], "relaxed_in": "r²SCAN", "starting_structure": "one between the relaxed Cu3AsS4 and Ag3AsS4, both begun in the structure of Cu3AsS4, which is a measured one from the Crystallography Open Database"}, "ground_state": {"method": "r²SCAN", "program": "dft", "energy_above_hull_meV_per_atom": 8}, "notes_on_the_results": {"notes": ["The gap with spin–orbit coupling has no value, since an end member's gap in r²SCAN is too narrow for the coupling's change to be told. Taken as it stands, the coupling's change of −0.01 eV would give 1.47 eV.", "Among measured and predicted phases the hull is of Ag3AsS4 (Pmn2_1), Cu9As4S12 (R3), AgS2 (Pa-3) and Ag7AsS6 (P2_13), and lies 3 meV per atom below the end members in this structure, from which the mixing energy is taken.", "The structure is the supercell's average, in Cu3AsS4's symmetry, and the atoms lie up to 0.36 Å from its sites. A learned potential took the relaxation's first steps, and DFT finished it.", "The formation energy is relative to fcc Ag, fcc Cu, black As (not its usual form) and orthorhombic S₈."]}, "run_times": {"this_property": ["The learned potential PET-MAD, first guess at the structure, which DFT may not use, 2 runs (16 atoms): 10 to 11 s each on 4 vCPUs.", "r²SCAN single point, 5 runs (16 atoms): from 17 s (48 k-points, light settings) to 48 s (192 k-points) on 4 vCPUs (AMD EPYC), summing to 2.6 min.", "r²SCAN relaxation (16 atoms, 72 k-points, 5 steps): 14 s on 16 vCPUs (AMD EPYC).", "r²SCAN single point with band energies (16 atoms, 96 k-points, bands at 95 k-points): 19 s on 16 vCPUs (AMD EPYC).", "r²SCAN single point with band energies (16 atoms, 96 k-points, bands at 4 k-points): 24 s on 4 vCPUs (AMD EPYC).", "r²SCAN single point, 7 runs (16 atoms): from 34 s (48 k-points) to 57 s (128 k-points) on 4 vCPUs (Intel Xeon), summing to 5.4 min.", "r²SCAN relaxation, 3 runs (7 steps): from 8 s (16 atoms, 48 k-points) to 3.8 min (96 atoms, 2×2×2 k-mesh) on 16 vCPUs, summing to 4.5 min.", "r²SCAN single point with band energies, 2 runs: 39 s (16 atoms, 72 k-points, bands at 93 k-points) and 99 s (96 atoms, 1 k-point, bands at 4 k-points) on 16 vCPUs (Intel Xeon).", "r²SCAN single point with band energies, 3 runs (16 atoms): from 13 s (6 k-points, bands at 5 k-points) to 25 s (72 k-points, bands at 4 k-points) on 4 vCPUs (Intel Xeon), summing to 57 s.", "The learned potential PET-MAD, relaxations of the shaken end members, with the choice of their supercell (96 atoms): 63 s on 4 vCPUs (Intel Xeon).", "HSE06 single point with band energies, 4 runs (16 atoms, bands at 5 k-points): from 47 s (54 k-points) to 60 s (6 k-points) on 16 vCPUs (Intel Xeon), summing to 3.5 min.", "icet and the learned potential PET-MAD, search for a special quasirandom structure, and its relaxation to start DFT from (96 atoms): 84 s on 4 vCPUs (Intel Xeon).", "r²SCAN+SOC single point with band energies (16 atoms, 6 k-points, bands at 5 k-points): 43 s on 4 vCPUs (Intel Xeon).", "r²SCAN+SOC single point with band energies (16 atoms, 6 k-points, bands at 5 k-points): 19 s on 16 vCPUs (Intel Xeon).", "HSE06 single point with unfolded bands (96 atoms, 1 k-point, bands at 4 k-points): 34 min on 32 vCPUs (Intel Xeon).", "Together these used 22 vCPU-hours.", "Its runs, timed or not, include those on its pure end members."]}}